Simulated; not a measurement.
{"formula": "CaGa2SnO6", "space_group": "R3", "property": "orbital make-up of the electronic states", "method": {"name": "r²SCAN, with Löwdin's projections of the states", "program": "our DFT code", "known_error": "In our tests on 61 crystals, our DFT code and VASP agreed within 0.05 eV on a centre and 1 point on a share nine times in ten, but another choice of orbitals often changes a share by 10 to 60% of itself, and typically moves a centre by 0.1 eV, or by 0.3 for an early metal's d and 0.7 for a metal's p."}, "notes": ["Our DFT code projects the states on free atoms' orbitals, made orthogonal by Löwdin's method, and our own script averages over energy, so counts and shares are approximate.", "A shell's centre is the mean energy of the middle 80% of its filled states, over all its element's atoms, and its marks are the means around their 10% and 90% points. Its count includes its share of the bonds, so a formally empty shell has one too.", "What a shell has below the lowest energy that is counted, as in the 2s bands of N, O and F, is left out, so its count can be short.", "Energies are from the valence-band top, and states are counted down to −12 eV, or −17 for Ga 4s and Sn 5s. A shell may have gaps between its marks, so its centre is a mean and needn't be a level. Weight in a distant band can pull a mark far out, and the centre too.", "The shares of the highest filled and the lowest empty state are means over any states that are degenerate with them. Those within 0.3 eV can differ, since a flatter band nearby can outweigh that state.", "The rest of the states lies in shells that aren't named, such as most elements' outer s, or in no orbital, as between the atoms. At the lowest empty state it is so large that the named shells are a poor description. Most metals' empty p shells aren't projected on, so their neighbours' counts and shares take in part of that weight.", "The empty d shell of Ca is projected on for the shares, and not for the counts.", "The d shell of Ca is wide enough to take in part of the neighbours' states, so its weight in the filled states can be too high.", "These states are calculated without spin–orbit coupling, which would split Sn 5p.", "The remaining notes are on the crystal's structure and ground state.", "The gap in r²SCAN is typically 20 to 30% too narrow, by our tests."], "structure": {"cell": {"a": 5.278, "c": 13.888}, "sites": [["Ca", "3a", 0, 0, 0], ["Ga", "3a", 0, 0, 0.2254], ["Ga", "3a", 0, 0, 0.7276], ["Sn", "3a", 0, 0, 0.5177], ["O", "9b", 0.0327, 0.3407, 0.7949], ["O", "9b", 0.0862, 0.732, 0.2895]], "relaxed_in": "r²SCAN", "starting_structure": "a calculated one from the Alexandria database"}, "values": {"filled_shells": {"Ga 4s": {"electrons_per_atom": 0.6, "centre_eV": -5.51, "lower_mark_eV": -8.2, "upper_mark_eV": -3.0}, "Ga 4p": {"electrons_per_atom": 0.8, "centre_eV": -3.19, "lower_mark_eV": -5.0, "upper_mark_eV": -1.4}, "Sn 5s": {"electrons_per_atom": 0.7, "centre_eV": -5.85, "lower_mark_eV": -6.4, "upper_mark_eV": -4.0}, "Sn 5p": {"electrons_per_atom": 0.9, "centre_eV": -3.25, "lower_mark_eV": -4.7, "upper_mark_eV": -1.7}, "O 2p": {"electrons_per_atom": 5.0, "centre_eV": -1.88, "lower_mark_eV": -5.0, "upper_mark_eV": -0.3}}, "shares_within_0.3_eV_of_the_valence_band_top_percent": {"O 2p": 96, "Ca 3d": 1, "the rest": 3}, "shares_within_0.3_eV_of_the_conduction_band_bottom_percent": {"Ga 4s": 25, "Sn 5s": 17, "O 2p": 12, "Sn 5p": 5, "Ga 4p": 2, "the rest": 39}, "shares_of_the_highest_filled_state_percent": {"O 2p": 96, "Ca 3d": 1, "the rest": 3}, "shares_of_the_lowest_empty_state_percent": {"Ga 4s": 26, "Sn 5s": 17, "O 2p": 8, "Sn 5p": 5, "Ga 4p": 1, "the rest": 43}}, "ground_state": {"method": "r²SCAN", "program": "our DFT code", "energy_above_hull_meV_per_atom": 79, "magnetic_order": "none"}, "run_times": {"this_property": ["Our DFT code, r²SCAN single point with density of states, 2 runs (10 atoms, 6×6×6 k-mesh, 13×13×13 k-mesh for the density of states): 17 to 26 s each on 16 vCPUs.", "Of these, the runs added for the analysis of the shells (methods run: r²SCAN) used 4.5 vCPU-minutes.", "Of these, the runs added for the analysis of the band edges (methods run: r²SCAN) used 6.9 vCPU-minutes.", "A calculation may also rest on runs that weren't added for it."]}}